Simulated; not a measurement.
{"series": "Decomposition of M(EtCp)(CO)2 in the gas", "what_changes": "the metal M", "about": "These values are gathered from the members' own records, and the series may have further members that aren't given here. A pair of members is compared in the methods that have both. The methods disagree on it if two put it in opposite orders, each by more than any stated margin, and it's otherwise too close to tell if one is within that margin. Signs are counted likewise. A percentage is null where the mean size is within the margin. Agreement between methods doesn't show that they're right.", "quantities": [{"quantity": "log10 of the forward rate per second of the first step of decomposition, or of a ceiling on it, at 300 °C", "methods_and_checks": ["Single points in Gaussian bases in the DFT code, on PBE0-D3(BJ) structures, for the single steps that a search with the learned potential OrbMol-v2 found likeliest. Saddles have transition-state theory's rates, and bonds that break without one a ceiling, from rejoining at every collision. The rates are for 10 Pa of the vapour in 100 Pa of N2, and are forward ones alone, so less is lost where the products rejoin. Surfaces, chains and routes of several steps aren't counted, and can be far faster. Against 5 measured rates of silanes' and aluminium alkyls' eliminations at high pressure, the rates were off by a mean factor of 18.1 in ωB97M-V, 19.8 in PBE0-D3(BJ) and 86.0 in r²SCAN-D4. As free-energy barriers, in ωB97M-V, 8 differences between them of over 0.2 eV (0.68 on average) were 29% off, and 100% had the right sign. So ωB97M-V missed our pass mark (tenfold, with differences under 50% off and 85% right in sign). No transition metal's rate was checked, nor the slowing at low pressure."], "members": [{"member": "Rh(EtCp)(CO)2", "note": "In ωB97M-V at 300 °C the fastest is Rh(EtCp)(CO)2 → Rh(EtCp)(CO) + CO, which has only a ceiling. It's for single molecules, with no oligomer counted. Its own record has doubts.", "ωB97M-V": -0.7, "PBE0-D3(BJ)": -3.3, "r²SCAN-D4": -4.5, "ωB97M(2)": -2.9, "CCSD(T)": -2.1}, {"member": "Ir(EtCp)(CO)2", "note": "In ωB97M-V at 300 °C the fastest is Ir(EtCp)(CO)2 → Ir(EtCp)(CO) + CO, which has only a ceiling. It's for single molecules, with no oligomer counted. Its own record has doubts.", "ωB97M-V": -5.8, "PBE0-D3(BJ)": -8.2, "r²SCAN-D4": -8.2, "ωB97M(2)": -8.0, "CCSD(T)": -6.9}], "agreement": {"margin": 0.5, "all methods": {"on_each_member's_sign": {"agree": 2, "disagree": 0}, "on_each_pair's_order": {"agree": 1, "disagree": 0}}, "PBE0-D3(BJ) against ωB97M-V": {"on_each_member's_sign": {"agree": 2, "disagree": 0}, "on_each_pair's_order": {"agree": 1, "disagree": 0}, "mean_difference": -2.5, "mean_absolute_difference_as_percent_of_the_mean_size": 76.9, "mean_absolute_difference_in_changes_between_members_as_percent_of_their_mean_size": 3.9}, "r²SCAN-D4 against ωB97M-V": {"on_each_member's_sign": {"agree": 2, "disagree": 0}, "on_each_pair's_order": {"agree": 1, "disagree": 0}, "mean_difference": -3.1, "mean_absolute_difference_as_percent_of_the_mean_size": 95.4, "mean_absolute_difference_in_changes_between_members_as_percent_of_their_mean_size": 27.5}, "ωB97M(2) against ωB97M-V": {"on_each_member's_sign": {"agree": 2, "disagree": 0}, "on_each_pair's_order": {"agree": 1, "disagree": 0}, "mean_difference": -2.2, "mean_absolute_difference_as_percent_of_the_mean_size": 67.7, "mean_absolute_difference_in_changes_between_members_as_percent_of_their_mean_size": 0.0}, "CCSD(T) against ωB97M-V": {"on_each_member's_sign": {"agree": 2, "disagree": 0}, "on_each_pair's_order": {"agree": 1, "disagree": 0}, "mean_difference": -1.25, "mean_absolute_difference_as_percent_of_the_mean_size": 38.5, "mean_absolute_difference_in_changes_between_members_as_percent_of_their_mean_size": 5.9}}}]}